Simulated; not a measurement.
{"formula": "Tm2Te4O11", "space_group": "C2/c", "property": "electric field gradients and quadrupole couplings", "method": {"name": "r²SCAN", "program": "our DFT code", "known_error": "In our tests on 74 crystals, 83 quadrupole couplings of various elements lay typically 10% from the measured ones, and within 25% four times in five, though small ones can be far off."}, "notes": ["The gradients are for atoms at rest. Vzz is the tensor's principal value of largest size. A coupling is the size of eQVzz/h, for the isotope's tabulated quadrupole moment Q (Stone, IAEA, INDC(NDS)-0833, 2021). A site's number counts its element's sites in the structure's order.", "Spin–orbit coupling is left out, which can move the gradients at and beside Te. In our tests it moved some heavy elements' by next to nothing, and Bi's in Bi₂Se₃ by over half.", "Any hyperfine field from the 4f moments of Tm is left out.", "The remaining notes are on the crystal's structure and ground state.", "Tm is calculated as trivalent, with its 4f electrons held in the core, so their moment and levels are left out. Its PAW file is pslibrary's, regenerated with an added f projector that was set by agreement with VASP.", "Tm's empty 4f level may really lie below the conduction band, and narrow the gap.", "The gap in r²SCAN is usually too narrow, unless a real 4f level lies inside it.", "The ground state's values with spin–orbit coupling are our DFT code's without it, plus the changes that VASP finds in r²SCAN, since our DFT code can't add it with our PAW files that hold 4f electrons in the core."], "structure": {"cell": {"a": 12.281, "b": 5.074, "c": 16.025, "beta": 105.75}, "sites": [["Tm", "8f", 0.1188, 0.2491, 0.0361], ["Te", "8f", 0.1217, 0.2193, 0.6974], ["Te", "8f", 0.1278, 0.2187, 0.3751], ["O", "4e", 0, 0.6511, 0.25], ["O", "8f", 0.0234, 0.0777, 0.5937], ["O", "8f", 0.0698, 0.3944, 0.4563], ["O", "8f", 0.1467, 0.4419, 0.1653], ["O", "8f", 0.208, 0.0479, 0.9477], ["O", "8f", 0.246, 0.0618, 0.6254]], "relaxed_in": "r²SCAN", "starting_structure": "a measured one from the Crystallography Open Database"}, "values": {"sites": {"Tm": {"Vzz_1e21_V_per_m2": null}, "Te1": {"Vzz_1e21_V_per_m2": -50.1, "asymmetry": 0.43}, "Te2": {"Vzz_1e21_V_per_m2": -47.5, "asymmetry": 0.19}, "O1": {"Vzz_1e21_V_per_m2": 10.7, "asymmetry": 0.3, "Vzz_axis": "at 19° to its shortest bond (to Te)", "isotope": "17O", "quadrupole_coupling_size_MHz": 6.6, "highest_NQR_line_MHz": 1.95}, "O2": {"Vzz_1e21_V_per_m2": 10.9, "asymmetry": 0.11, "Vzz_axis": "towards a neighbouring Te", "isotope": "17O", "quadrupole_coupling_size_MHz": 6.72, "highest_NQR_line_MHz": 2.01}, "O3": {"Vzz_1e21_V_per_m2": 12.0, "asymmetry": 0.19, "Vzz_axis": "towards a neighbouring Te", "isotope": "17O", "quadrupole_coupling_size_MHz": 7.43, "highest_NQR_line_MHz": 2.21}, "O4": {"Vzz_1e21_V_per_m2": 12.1, "asymmetry": 0.13, "Vzz_axis": "towards a neighbouring Te", "isotope": "17O", "quadrupole_coupling_size_MHz": 7.48, "highest_NQR_line_MHz": 2.24}, "O5": {"Vzz_1e21_V_per_m2": 11.3, "asymmetry": 0.23, "Vzz_axis": "towards a neighbouring Te", "isotope": "17O", "quadrupole_coupling_size_MHz": 6.98, "highest_NQR_line_MHz": 2.07}, "O6": {"Vzz_1e21_V_per_m2": 10.1, "asymmetry": 0.68, "Vzz_axis": "towards a neighbouring Te", "isotope": "17O", "quadrupole_coupling_size_MHz": 6.23, "highest_NQR_line_MHz": 1.74}}}, "ground_state": {"method": "r²SCAN", "program": "our DFT code", "energy_above_hull_meV_per_atom": 0, "magnetic_order_without_4f_moments": "none"}, "notes_on_the_results": {"notes": ["In 10²¹ V/m², Vzz comes out as +9.17 (asymmetry 0.77) at Tm. That isn't given as a value, since the 4f electrons are frozen as a round shell, which leaves out their own gradient.", "By Löwdin's projections, O3's p orbital along the axis of Vzz holds 1.46 electrons, and the two across it 1.78 each on average; O4's p orbital along the axis of Vzz holds 1.46 electrons, and the two across it 1.79 each on average; O5's p orbital along the axis of Vzz holds 1.47 electrons, and the two across it 1.78 each on average. These counts move charge from anions to cations, so they compare only between sites with like neighbours, and to about 0.03 electron. In our tests such counts followed large changes of a gradient, but not always those of about 10%."]}, "run_times": {"this_property": ["Our DFT code, r²SCAN single point with electric field gradients (34 atoms, 108 k-points): 29 s on 16 vCPUs (AMD EPYC).", "Our DFT code, r²SCAN single point (34 atoms, 108 k-points): 41 s on 16 vCPUs (AMD EPYC).", "Together these used 19 vCPU-minutes."]}}